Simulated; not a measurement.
{"formula": "Sr2LaAg3", "space_group": "Cmmm", "property": "relaxed structure and formation energy", "method": {"name": "r²SCAN", "program": "dft", "known_error": "On alloys and other crystals with few anions or none in our tests, it missed measured formation enthalpies by 0.05 eV per atom and volumes by 1.5% on average. Its competing phases and elements may have used any of our builds. Put on one zero, their energies agreed within 0.13 meV per atom in nine of ten, but about one magnetic run in fifty ended in another state."}, "notes": ["A learned potential took the relaxation's first steps, and DFT finished it. No distortion of lower symmetry was looked for, except any that an order of spins or orbitals brings, so the crystal may be unstable against one.", "The hull is built from a list of measured and predicted phases of these elements, in the same method. Most of those were relaxed by a learned potential and then loosely by DFT, which in a few left the potential's cell as it was.", "In our tests the cohesive energies of 22 transition metals missed by 0.4 eV per atom on average, and a compound carries its elements' errors in proportion.", "The states at the Fermi level are averaged over about 0.1 eV.", "A label such as Sr1 counts that element's sites, in the structure's order.", "The formation energy is relative to fcc Sr (ferromagnetic in r²SCAN, unlike the real metal; the moments lower that metal by about 8 meV per Sr atom), double hcp La and fcc Ag.", "Our list of phases has no other structure of this formula, so none was compared."], "values": {"formation_energy_eV_per_atom": -0.246, "energy_above_hull_meV_per_atom": 36, "cohesive_energy_eV_per_atom": 2.93, "band_gap_eV": 0.0, "states_at_fermi_level_per_eV_per_atom": 0.74, "unenhanced_sommerfeld_coefficient_mJ_per_K2_per_mol_of_atoms": 1.75, "density_g_per_cm3": 6.07, "volume_Å3_per_atom": 29.06, "magnetic_order": "none", "dimensions_of_bonding": 3, "is_polar": false, "nearest_neighbours_Å": {"La–Ag": 3.19, "Sr–Ag": 3.31}, "neighbours": {"Sr1": "8 Ag (4 at 3.39 and 4 at 3.55 Å) and 6 Sr (2 at 3.87 and 4 at 3.88 Å)", "Sr2": "8 Ag (4 at 3.31 and 4 at 3.34 Å), 4 La at 3.86 Å and 2 Sr at 3.87 Å", "Sr3": "8 Ag (2 at 3.39, 2 at 3.41 and 4 at 3.46 Å), 4 Sr (2 at 3.86 and 2 at 3.88 Å) and 2 La at 3.87 Å", "La": "8 Ag (2 at 3.19, 4 at 3.25 and 2 at 3.30 Å), 4 Sr (2 at 3.86 and 2 at 3.87 Å) and 2 La at 3.91 Å", "Ag1": "2 La at 3.30 Å, 6 Sr (2 at 3.31, 2 at 3.39 and 2 at 3.41 Å) and 1 Ag at 3.73 Å", "Ag2": "3 La (1 at 3.19 and 2 at 3.25 Å), 5 Sr at 3.34 to 3.55 Å and 3 Ag (1 at 3.49 and 2 at 3.74 Å)"}, "lowest_mixture_of_other_formulas": [{"formula": "SrAg", "space_group": "Pnma", "share_of_atoms": 0.667, "formation_energy_eV_per_atom": -0.29, "structure_is_from": "the Materials Project"}, {"formula": "LaAg", "space_group": "Pnma", "share_of_atoms": 0.333, "formation_energy_eV_per_atom": -0.268, "structure_is_by_analogy": true}], "energy_above_that_mixture_meV_per_atom": 36}, "structure": {"cell": {"a": 5.466, "b": 16.469, "c": 7.748}, "sites": [["Sr", "2a", 0, 0, 0], ["Sr", "2d", 0, 0, 0.5], ["Sr", "4i", 0, 0.3327, 0], ["La", "4j", 0, 0.3348, 0.5], ["Ag", "4l", 0, 0.5, 0.2593], ["Ag", "8n", 0, 0.1725, 0.2745]], "relaxed_in": "r²SCAN", "before_relaxation": {"source": "a calculated one from the Alexandria database", "space_group": "Cmmm", "cell": {"a": 5.496, "b": 16.528, "c": 7.811}, "sites": [["Sr", "2a", 0, 0, 0], ["Sr", "2d", 0, 0, 0.5], ["Sr", "4i", 0, 0.333, 0], ["La", "4j", 0, 0.3351, 0.5], ["Ag", "4l", 0, 0.5, 0.2591], ["Ag", "8n", 0, 0.1725, 0.2731]]}}, "notes_on_the_results": {"notes": ["No lower state came from starting with parallel spins."]}, "run_times": {"relaxation_and_ground_state": ["The learned potential PET-MAD, first guess at the structure, which DFT may not use (12 atoms): 15 s on 4 vCPUs (Intel Xeon).", "r²SCAN single point, 2 runs (12 atoms): 32 s (24 k-points, spin-polarised) and 34 s (120 k-points, light settings) on 4 vCPUs (Intel Xeon).", "r²SCAN single point, 3 runs (12 atoms): from 8 s to 14 s (both of those: 120 k-points, spin-polarised, light settings) on 16 vCPUs (AMD EPYC), summing to 32 s.", "r²SCAN relaxation (12 atoms, 144 k-points, 4 steps): 13 s on 16 vCPUs (AMD EPYC).", "r²SCAN single point with band energies (12 atoms, 144 k-points, bands at 116 k-points): 20 s on 16 vCPUs (AMD EPYC).", "Together these used 23 vCPU-minutes."]}}